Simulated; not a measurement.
{"formula": "LaRh2PtB", "space_group": "P4/mmm", "property": "Bader charges", "method": {"name": "r²SCAN, with Bader's analysis of the density", "program": "our DFT code", "known_error": "In our tests on over 100 crystals, our DFT code's and VASP's mean charges of an element differed by 0.01 e in the median, and by about 0.3 e at most, in perchlorates, where our DFT code's match a calculation with all the electrons."}, "notes": ["A Bader charge is not an oxidation state: in a salt it's usually smaller, and in an alloy it also counts how the atoms share the space.", "Our own script averages the atoms' charges, and gives any maximum of the density on a bond between two like atoms of a non-metal or metalloid to those atoms.", "Electrons between the atoms, as in an electride, count as an atom's unless the density has a maximum there.", "The values leave out spin–orbit coupling."], "values": {"mean_charges_e": {"La": 1.57, "Rh": -0.4, "Pt": -0.75, "B": -0.01}, "mean_basin_volumes_Å3": {"La": 18.1, "Rh": 17.4, "Pt": 19.6, "B": 6.9}}, "structure": {"cell": {"a": 4.319, "c": 4.255}, "sites": [["La", "1a", 0, 0, 0], ["Rh", "2e", 0, 0.5, 0.5], ["Pt", "1c", 0.5, 0.5, 0], ["B", "1d", 0.5, 0.5, 0.5]], "relaxed_in": "r²SCAN", "starting_structure": "a calculated one from the Open Quantum Materials Database"}, "ground_state": {"method": "r²SCAN", "program": "our DFT code", "energy_above_hull_meV_per_atom": 44, "magnetic_order": "none"}, "run_times": {"this_property": ["Our DFT code, r²SCAN single point with Bader charges (5 atoms, 1,024 k-points): 18 s on 4 vCPUs (AMD EPYC)."]}}